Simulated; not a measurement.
{"formula": "Sr3OSe2", "space_group": "C2/c", "property": "orbital make-up of the electronic states", "method": {"name": "r²SCAN+rVV10, with Löwdin's projections of the states", "program": "our DFT code", "known_error": "In our tests on 61 crystals, our DFT code and VASP agreed within 0.05 eV on a centre and 1 point on a share nine times in ten, but another choice of orbitals often changes a share by 10 to 60% of itself, and typically moves a centre by 0.1 eV, or by 0.3 for an early metal's d and 0.7 for a metal's p."}, "notes": ["Our DFT code projects the states on free atoms' orbitals, made orthogonal by Löwdin's method, and our own script averages over energy, so counts and shares are approximate.", "A shell's centre is the mean energy of the middle 80% of its filled states, over all its element's atoms, and its marks are the means around their 10% and 90% points. Its count includes its share of the bonds, so a formally empty shell has one too.", "What a shell has below the lowest energy that is counted, as in the 2s bands of N, O and F, is left out, so its count can be short.", "Energies are from the valence-band top, and states are counted down to −12 eV. A shell may have gaps between its marks, so its centre is a mean and needn't be a level. Weight in a distant band can pull a mark far out, and the centre too.", "The shares of the highest filled and the lowest empty state are means over any states that are degenerate with them. Those within 0.3 eV can differ, since a flatter band nearby can outweigh that state.", "The empty d shell of Sr is projected on for the shares, and not for the counts.", "The d shell of Sr is wide enough to take in part of the neighbours' states, so its weight in the filled states can be too high.", "These states are calculated without spin–orbit coupling, which would split Se 4p.", "The remaining notes are on the crystal's structure and ground state.", "The gap in r²SCAN+rVV10 is typically 20 to 30% too narrow, by our tests."], "caution": "Some of these results are doubtful; see the notes after them.", "structure": {"cell": {"a": 6.661, "b": 13.423, "c": 14.751, "beta": 94.46}, "sites": [["Sr", "4e", 0, 0.0118, 0.25], ["Sr", "4e", 0, 0.4008, 0.25], ["Sr", "8f", 0.1862, 0.3255, 0.8684], ["Sr", "8f", 0.2348, 0.0963, 0.5325], ["O", "8f", 0.2225, 0.4959, 0.8391], ["Se", "8f", 0.22, 0.2074, 0.3451], ["Se", "8f", 0.2398, 0.1032, 0.9263]], "relaxed_in": "r²SCAN+rVV10", "starting_structure": "a calculated one from the Alexandria database"}, "values": {"filled_shells": {"O 2p": {"electrons_per_atom": 5.4, "centre_eV": -1.28, "lower_mark_eV": -2.0, "upper_mark_eV": -0.5}, "Se 4p": {"electrons_per_atom": 5.4, "centre_eV": -0.99, "lower_mark_eV": -1.9, "upper_mark_eV": -0.3}}, "shares_within_0.3_eV_of_the_valence_band_top_percent": {"Se 4p": 76, "O 2p": 14, "Sr 4d": 7, "the rest": 3}, "shares_within_0.3_eV_of_the_conduction_band_bottom_percent": {"Sr 4d": 33, "Se 4p": 3, "O 2p": 1, "the rest": 62}, "shares_of_the_highest_filled_state_percent": {"Se 4p": 83, "O 2p": 11, "Sr 4d": 5, "the rest": 2}, "shares_of_the_lowest_empty_state_percent": {"Sr 4d": 8, "the rest": 92}}, "ground_state": {"method": "r²SCAN+rVV10", "program": "our DFT code", "energy_above_hull_meV_per_atom": 109, "magnetic_order": "none"}, "notes_on_the_results": {"notes": ["The rest of the states lies in shells that aren't named, such as most elements' outer s, or in no orbital, as between the atoms. At the conduction-band bottom it is so large that the named shells are a poor description. Most metals' empty p shells aren't projected on, so their neighbours' counts and shares take in part of that weight."]}, "run_times": {"this_property": ["Our DFT code, r²SCAN+rVV10 single point with density of states, 2 runs (24 atoms, 75 k-points, 400-point k-mesh for the density of states): 95 s each on 16 vCPUs (AMD EPYC).", "Of these, the runs added for the analysis of the shells (methods run: r²SCAN+rVV10) used 25 vCPU-minutes.", "Of these, the runs added for the analysis of the band edges (methods run: r²SCAN+rVV10) used 25 vCPU-minutes.", "A calculation may also rest on runs that weren't added for it."]}}